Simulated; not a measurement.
{"formula": "C23H24Cl2CoN5O2P", "space_group": "P1", "property": "electric field gradients and quadrupole couplings", "method": {"name": "r²SCAN+rVV10", "program": "dft", "known_error": "In our tests on 74 crystals, none a known magnet or with a U, 83 quadrupole couplings lay typically 10% from the measured ones, but small ones can be far off, and in four salts with nearly degenerate d orbitals Fe's Mössbauer splittings were mostly 1.6 to 3 times too large."}, "notes": ["The gradients are for atoms at rest. Vzz is the tensor's principal value of largest size. A coupling is the size of eQVzz/h, for the isotope's tabulated quadrupole moment Q (Stone, IAEA, INDC(NDS)-0833, 2021). A site's number counts its element's sites in the structure's order.", "The gradients are those of the magnetic state, whose order, uneven filling of the orbitals or slight distortion can give a site a gradient or an asymmetry that the structure's symmetry forbids. Where it makes a site's atoms differ, the largest is given. An NQR line leaves out the hyperfine field of that order, which would split it.", "Our tests had no ²H, and no ¹⁴N in a molecule. Where water or a CH₃, NH₃ or NH₄ group turns, a measured coupling is an average, and can be far smaller.", "The remaining notes are on the crystal's structure and ground state.", "Without a U, the gap in r²SCAN+rVV10 of a compound with moments on an open d shell can be several times too narrow.", "r²SCAN+rVV10 can choose the wrong magnetic order, or give one to a crystal that really has none."], "caution": "Some of these results are doubtful; see the notes after them.", "values": {"sites": {"N1": {"Vzz_1e21_V_per_m2": -7.54, "asymmetry": 0.08, "isotope": "14N", "quadrupole_coupling_size_MHz": 3.73, "highest_NQR_line_MHz": 2.87}, "N2": {"Vzz_1e21_V_per_m2": -6.51, "asymmetry": 0.41, "isotope": "14N", "quadrupole_coupling_size_MHz": 3.22, "highest_NQR_line_MHz": 2.74}, "N3": {"Vzz_1e21_V_per_m2": -7.54, "asymmetry": 0.43, "isotope": "14N", "quadrupole_coupling_size_MHz": 3.73, "highest_NQR_line_MHz": 3.19}, "N4": {"Vzz_1e21_V_per_m2": 8.04, "asymmetry": 0.54, "isotope": "14N", "quadrupole_coupling_size_MHz": 3.97, "highest_NQR_line_MHz": 3.51}, "N5": {"Vzz_1e21_V_per_m2": -6.71, "asymmetry": 0.61, "isotope": "14N", "quadrupole_coupling_size_MHz": 3.31, "highest_NQR_line_MHz": 2.99}, "H1": {"Vzz_1e21_V_per_m2": 2.62, "asymmetry": 0.08, "isotope": "2H", "quadrupole_coupling_size_MHz": 0.181, "highest_NQR_line_MHz": 0.14}, "H2": {"Vzz_1e21_V_per_m2": 2.85, "asymmetry": 0.05, "isotope": "2H", "quadrupole_coupling_size_MHz": 0.197, "highest_NQR_line_MHz": 0.15}, "H3": {"Vzz_1e21_V_per_m2": 2.67, "asymmetry": 0.07, "isotope": "2H", "quadrupole_coupling_size_MHz": 0.185, "highest_NQR_line_MHz": 0.142}, "H4": {"Vzz_1e21_V_per_m2": 2.69, "asymmetry": 0.06, "isotope": "2H", "quadrupole_coupling_size_MHz": 0.186, "highest_NQR_line_MHz": 0.143}, "H5": {"Vzz_1e21_V_per_m2": 2.75, "asymmetry": 0.08, "isotope": "2H", "quadrupole_coupling_size_MHz": 0.19, "highest_NQR_line_MHz": 0.146}, "H6": {"Vzz_1e21_V_per_m2": 2.85, "asymmetry": 0.02, "isotope": "2H", "quadrupole_coupling_size_MHz": 0.197, "highest_NQR_line_MHz": 0.149}, "H7": {"Vzz_1e21_V_per_m2": 2.74, "asymmetry": 0.07, "isotope": "2H", "quadrupole_coupling_size_MHz": 0.189, "highest_NQR_line_MHz": 0.145}, "H8": {"Vzz_1e21_V_per_m2": 2.89, "asymmetry": 0.05, "isotope": "2H", "quadrupole_coupling_size_MHz": 0.2, "highest_NQR_line_MHz": 0.152}, "H9": {"Vzz_1e21_V_per_m2": 2.99, "asymmetry": 0.04, "isotope": "2H", "quadrupole_coupling_size_MHz": 0.207, "highest_NQR_line_MHz": 0.157}, "H10": {"Vzz_1e21_V_per_m2": 2.93, "asymmetry": 0.04, "isotope": "2H", "quadrupole_coupling_size_MHz": 0.203, "highest_NQR_line_MHz": 0.154}, "H11": {"Vzz_1e21_V_per_m2": 2.83, "asymmetry": 0.07, "isotope": "2H", "quadrupole_coupling_size_MHz": 0.195, "highest_NQR_line_MHz": 0.15}, "H12": {"Vzz_1e21_V_per_m2": 2.6, "asymmetry": 0.22, "isotope": "2H", "quadrupole_coupling_size_MHz": 0.179, "highest_NQR_line_MHz": 0.144}, "H13": {"Vzz_1e21_V_per_m2": 2.83, "asymmetry": 0.05, "isotope": "2H", "quadrupole_coupling_size_MHz": 0.196, "highest_NQR_line_MHz": 0.149}, "H14": {"Vzz_1e21_V_per_m2": 2.84, "asymmetry": 0.07, "isotope": "2H", "quadrupole_coupling_size_MHz": 0.197, "highest_NQR_line_MHz": 0.151}, "H15": {"Vzz_1e21_V_per_m2": 2.87, "asymmetry": 0.07, "isotope": "2H", "quadrupole_coupling_size_MHz": 0.199, "highest_NQR_line_MHz": 0.152}, "H16": {"Vzz_1e21_V_per_m2": 2.79, "asymmetry": 0.05, "isotope": "2H", "quadrupole_coupling_size_MHz": 0.193, "highest_NQR_line_MHz": 0.147}, "H17": {"Vzz_1e21_V_per_m2": 2.8, "asymmetry": 0.1, "isotope": "2H", "quadrupole_coupling_size_MHz": 0.194, "highest_NQR_line_MHz": 0.15}, "H18": {"Vzz_1e21_V_per_m2": 2.78, "asymmetry": 0.04, "isotope": "2H", "quadrupole_coupling_size_MHz": 0.192, "highest_NQR_line_MHz": 0.146}, "H19": {"Vzz_1e21_V_per_m2": 2.86, "asymmetry": 0.04, "isotope": "2H", "quadrupole_coupling_size_MHz": 0.198, "highest_NQR_line_MHz": 0.151}, "H20": {"Vzz_1e21_V_per_m2": 2.91, "asymmetry": 0.04, "isotope": "2H", "quadrupole_coupling_size_MHz": 0.201, "highest_NQR_line_MHz": 0.153}, "H21": {"Vzz_1e21_V_per_m2": 2.52, "asymmetry": 0.08, "isotope": "2H", "quadrupole_coupling_size_MHz": 0.174, "highest_NQR_line_MHz": 0.134}, "H22": {"Vzz_1e21_V_per_m2": 2.83, "asymmetry": 0.08, "isotope": "2H", "quadrupole_coupling_size_MHz": 0.195, "highest_NQR_line_MHz": 0.151}, "H23": {"Vzz_1e21_V_per_m2": 2.84, "asymmetry": 0.07, "isotope": "2H", "quadrupole_coupling_size_MHz": 0.196, "highest_NQR_line_MHz": 0.151}, "H24": {"Vzz_1e21_V_per_m2": 2.84, "asymmetry": 0.05, "isotope": "2H", "quadrupole_coupling_size_MHz": 0.196, "highest_NQR_line_MHz": 0.149}, "Co": {"Vzz_1e21_V_per_m2": 6.59, "asymmetry": 0.82, "isotope": "59Co", "quadrupole_coupling_size_MHz": 66.9, "highest_NQR_line_MHz": 13.3}, "C1": {"Vzz_1e21_V_per_m2": 3.42, "asymmetry": 0.12}, "C2": {"Vzz_1e21_V_per_m2": 3.4, "asymmetry": 0.14}, "C3": {"Vzz_1e21_V_per_m2": 3.03, "asymmetry": 0.13}, "C4": {"Vzz_1e21_V_per_m2": 3.09, "asymmetry": 0.14}, "C5": {"Vzz_1e21_V_per_m2": 3.95, "asymmetry": 0.05}, "C6": {"Vzz_1e21_V_per_m2": -2.37, "asymmetry": 0.64}, "C7": {"Vzz_1e21_V_per_m2": 2.01, "asymmetry": 0.5}, "C8": {"Vzz_1e21_V_per_m2": 3.52, "asymmetry": 0.03}, "C9": {"Vzz_1e21_V_per_m2": 2.22, "asymmetry": 0.41}, "C10": {"Vzz_1e21_V_per_m2": 3.0, "asymmetry": 0.18}, "C11": {"Vzz_1e21_V_per_m2": 1.77, "asymmetry": 0.4}, "C12": {"Vzz_1e21_V_per_m2": 3.29, "asymmetry": 0.06}, "C13": {"Vzz_1e21_V_per_m2": 1.96, "asymmetry": 0.59}, "C14": {"Vzz_1e21_V_per_m2": -2.51, "asymmetry": 0.82}, "C15": {"Vzz_1e21_V_per_m2": 3.27, "asymmetry": 0.15}, "C16": {"Vzz_1e21_V_per_m2": 3.23, "asymmetry": 0.16}, "C17": {"Vzz_1e21_V_per_m2": -3.05, "asymmetry": 0.01}, "C18": {"Vzz_1e21_V_per_m2": 3.28, "asymmetry": 0.06}, "C19": {"Vzz_1e21_V_per_m2": 3.18, "asymmetry": 0.07}, "C20": {"Vzz_1e21_V_per_m2": 3.6, "asymmetry": 0.03}, "C21": {"Vzz_1e21_V_per_m2": 3.22, "asymmetry": 0.48}, "C22": {"Vzz_1e21_V_per_m2": -2.41, "asymmetry": 0.13}, "C23": {"Vzz_1e21_V_per_m2": 2.0, "asymmetry": 0.47}, "P": {"Vzz_1e21_V_per_m2": 3.86, "asymmetry": 0.2}, "O1": {"Vzz_1e21_V_per_m2": 8.89, "asymmetry": 0.32, "isotope": "17O", "quadrupole_coupling_size_MHz": 5.5, "highest_NQR_line_MHz": 1.62}, "O2": {"Vzz_1e21_V_per_m2": -13.5, "asymmetry": 0.46, "isotope": "17O", "quadrupole_coupling_size_MHz": 8.33, "highest_NQR_line_MHz": 2.41}, "Cl1": {"Vzz_1e21_V_per_m2": 7.5, "asymmetry": 0.27, "Vzz_axis": "towards a neighbouring Co", "isotope": "35Cl", "quadrupole_coupling_size_MHz": 14.8, "highest_NQR_line_MHz": 7.5}, "Cl2": {"Vzz_1e21_V_per_m2": 9.25, "asymmetry": 0.35, "Vzz_axis": "towards a neighbouring Co", "isotope": "35Cl", "quadrupole_coupling_size_MHz": 18.3, "highest_NQR_line_MHz": 9.32}}}, "structure": {"cell": {"a": 7.634, "b": 8.444, "c": 10.607, "alpha": 103.53, "beta": 110.77, "gamma": 102.3}, "sites": [["N", "1a", 0, 0, 0], ["N", "1a", 0.0084, 0.5778, 0.6308], ["N", "1a", 0.3229, 0.5823, 0.7736], ["N", "1a", 0.6337, 0.4152, 0.5289], ["N", "1a", 0.6891, 0.5704, 0.513], ["H", "1a", 0.0113, 0.0767, 0.8268], ["H", "1a", -0.0384, 0.6582, 0.2094], ["H", "1a", 0.0723, 0.1351, 0.2137], ["H", "1a", 0.1043, 0.2664, 0.1092], ["H", "1a", 0.217, 1.019, 0.9236], ["H", "1a", 0.2252, 0.9969, 0.5746], ["H", "1a", 0.2744, 0.1561, 0.166], ["H", "1a", 0.2458, 0.9269, 0.3626], ["H", "1a", 0.2144, 0.4929, 0.3968], ["H", "1a", 0.358, 0.2488, 0.4852], ["H", "1a", 0.4485, 0.8629, 0.7136], ["H", "1a", 0.4741, 0.6421, 0.813], ["H", "1a", 0.4668, 0.2931, 0.7652], ["H", "1a", 0.4459, 0.5061, 0.1687], ["H", "1a", 0.5077, 0.8322, 0.0687], ["H", "1a", 0.517, 1.014, 0.2922], ["H", "1a", 0.5481, 0.7472, 0.4459], ["H", "1a", 0.694, 0.1488, 0.8758], ["H", "1a", 0.6739, 0.3567, 0.2786], ["H", "1a", 0.7922, 0.178, 0.1353], ["H", "1a", 0.8191, 0.9068, 0.0861], ["H", "1a", 0.8602, 0.8641, 0.477], ["H", "1a", 0.9836, 0.8567, 0.8071], ["H", "1a", 0.956, 0.4729, 0.9876], ["Co", "1a", 0.8424, 0.3052, 0.5982], ["C", "1a", 0.0563, 0.9878, 0.8818], ["C", "1a", 0.0772, 0.5919, 0.0542], ["C", "1a", 0.0813, 0.6962, 0.1787], ["C", "1a", 0.1189, 0.1473, 0.1294], ["C", "1a", 0.1637, 0.8783, 0.5895], ["C", "1a", 0.2049, 0.6556, 0.6887], ["C", "1a", 0.2313, 0.6404, 0.015], ["C", "1a", 0.2393, 0.8472, 0.2638], ["C", "1a", 0.2892, 0.8055, 0.6679], ["C", "1a", 0.3878, 0.7946, 0.0993], ["C", "1a", 0.3661, 0.4949, 0.4371], ["C", "1a", 0.3924, 0.8974, 0.2241], ["C", "1a", 0.4406, 0.4091, 0.9597], ["C", "1a", 0.4378, 0.3689, 0.4827], ["C", "1a", 0.5113, 0.3081, 0.8776], ["C", "1a", 0.5006, 0.4284, 0.1048], ["C", "1a", 0.5306, 0.6224, 0.4585], ["C", "1a", 0.6391, 0.2255, 0.9405], ["C", "1a", 0.6275, 0.3448, 0.1667], ["C", "1a", 0.6949, 0.2427, 0.0843], ["C", "1a", 0.8397, 0.8836, -0.0136], ["C", "1a", 0.8918, 0.6544, 0.559], ["C", "1a", 0.9591, 0.8038, 0.5332], ["P", "1a", 0.2465, 0.487, 0.8745], ["O", "1a", 0.0509, 0.3443, 0.7897], ["O", "1a", 0.7249, 0.761, 0.876], ["Cl", "1a", 0.6333, 0.0664, 0.5994], ["Cl", "1a", 0.943, 0.1959, 0.4257]], "relaxed_in": "r²SCAN+rVV10", "starting_structure": "a measured one from the Crystallography Open Database"}, "ground_state": {"method": "r²SCAN+rVV10", "program": "dft", "energy_above_hull_meV_per_atom": 217, "magnetic_order": "ferromagnetic", "kind_of_order_is_decided_in_this_method": false}, "notes_on_the_results": {"notes": ["By Löwdin's projections, Cl1's p orbital along the axis of Vzz holds 1.81 electrons, and the two across it 1.94 each on average; Cl2's p orbital along the axis of Vzz holds 1.80 electrons, and the two across it 1.95 each on average. These counts move charge from anions to cations, so they compare only between sites with like neighbours, and to about 0.03 electron. In our tests an imbalance of under 0.2 electron followed the gradient poorly.", "Where the asymmetry is near 1, Vzz's sign and axis say little.", "The remaining notes are on the crystal's structure and ground state.", "Its volume ends 5% smaller than in the measured structure from which it began. The calculation leaves out thermal and zero-point expansion.", "The magnetic order is undecided, since the lowest states are too close to rank with confidence. The spins lie 7.6 Å or more apart and hardly couple, so they would be paramagnetic at all but the lowest temperatures."]}, "run_times": {"this_property": ["r²SCAN+rVV10 single point with electric field gradients (58 atoms, 80 k-points, spin-polarised): 4.4 min on 16 vCPUs (Intel Xeon).", "r²SCAN+rVV10 single point (58 atoms, 80 k-points, spin-polarised): 4.5 min on 16 vCPUs (Intel Xeon).", "Together these used 2.4 vCPU-hours."]}}